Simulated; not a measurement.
{"formula": "RbK4I5", "space_group": "I4/mmm", "property": "refractive index and optical absorption", "method": {"name": "r²SCAN+rVV10 by independent particles, moved to HSE06's gap, without excitons, local fields, phonons or spin–orbit coupling", "program": "dft", "known_error": "In our tests on 54 crystals with direct gaps over 1.2 eV, it missed the refractive index measured below the gap by 3% on average, while Abbe numbers were about a quarter too high, and absorption near the edge was often only half the measured."}, "notes": ["The onsets rest on HSE06's gap, which is too narrow in such halides, and leave out excitons, which lower a real edge and so take back part of that error. In our tests on five, that gap lay from 1.5 eV under the measured edge of absorption to 0.3 above it.", "The remaining notes are on the crystal's structure and ground state.", "The gap of a halide in r²SCAN+rVV10 is typically 25 to 35% too narrow, by our tests.", "With spin–orbit coupling a gap in r²SCAN+rVV10 is usually too narrow, so it needn't be nearer the real one than the gap without."], "caution": "Some of these results are doubtful; see the notes after them.", "values": {"refractive_index_at_long_wavelengths": 1.72, "electronic_permittivity": 2.95, "refractive_index_at_589_nm": 1.76, "birefringence_at_long_wavelengths": 0.0, "birefringence_at_589_nm": 0.0, "abbe_number": 27, "onset_of_direct_absorption_at_1_per_μm_eV": 5.0, "onset_above_band_gap_eV": 0.01, "onset_of_direct_absorption_at_10_per_μm_eV": 5.81, "direct_absorption_at_589_nm_per_μm": 0, "efficiency_of_an_ideal_solar_cell_0.5_μm_thick_by_direct_absorption_percent": 0.0}, "structure": {"cell": {"a": 5.003, "c": 35.323}, "sites": [["Rb", "2a", 0, 0, 0], ["K", "4e", 0, 0, 0.2009], ["K", "4e", 0, 0, 0.3992], ["I", "2b", 0, 0, 0.5], ["I", "4e", 0, 0, 0.1022], ["I", "4e", 0, 0, 0.2999]], "relaxed_in": "r²SCAN+rVV10", "starting_structure": "a calculated one from the Alexandria database"}, "ground_state": {"method": "r²SCAN+rVV10", "program": "dft", "energy_above_hull_meV_per_atom": 3, "magnetic_order": "none"}, "notes_on_the_results": {"notes": ["Every transition is moved up by 0.46 eV, which makes the least direct gap 4.99 eV, as in HSE06. That is also its band gap.", "The transition across r²SCAN+rVV10's least direct gap, at Γ, is allowed: its Kane energy 2|p|²/m is 8.40 eV, as a mean over polarisations (8.4 across c and 8.5 along c). That is summed over the 3 transitions within about 0.03 eV of the lowest.", "Up to 12 eV, the mean ε₂, smoothed by 0.1 eV, has peaks of 5.9 at 6.9 eV and 6.2 at 8.9 eV.", "Spin–orbit coupling, which is left out, narrows the least direct gap by 0.34 eV, and may move the onsets by as much."]}, "run_times": {"this_property": ["HSE06 single point with band energies (10 atoms, 25 k-points, bands at 4 k-points): 24 s on 16 vCPUs (Intel Xeon).", "r²SCAN+rVV10 single point with independent-particle optics (10 atoms, 49 k-points, 138 bands, k·p interpolation between the k-points): 1.8 min on 4 vCPUs (Intel Xeon).", "r²SCAN+rVV10 single point with independent-particle optics (10 atoms, 49 k-points, 1 k-point for the optics, 38 empty bands): 71 s on 4 vCPUs (Intel Xeon).", "Together these used 18 vCPU-minutes."]}}